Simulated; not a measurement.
{"formula": "K2Pb3Br8", "space_group": "C2/m", "property": "relaxed structure and formation energy", "method": {"name": "r²SCAN+rVV10", "program": "dft"}, "notes": ["A learned potential took the relaxation's first steps, and DFT finished it. No distortion of lower symmetry was looked for, except any that an order of spins or orbitals brings, so the crystal may be unstable against one.", "The values with spin–orbit coupling rest on a further run, with no atom moved. All the others leave it out. In our tests on four compounds of Pb, formation energies lay 0.12 eV per atom below measured enthalpies on average without the coupling, and 0.03 below with it.", "The hull is built from a list of measured and predicted phases of these elements, in the same method. Most of those were relaxed by a learned potential and then loosely by DFT, which in a few left the potential's cell as it was.", "Without spin–orbit coupling, which lowers free atoms of Tl, Pb, Bi and Po, the cohesive energy is too high.", "A label such as Pb1 counts that element's sites, in the structure's order.", "The formation energy is relative to bcc K, fcc Pb and solid Br₂.", "Our list of phases has no other structure of this formula, so none was compared.", "Without spin–orbit coupling, the gap in r²SCAN+rVV10 of a halide of Tl or Pb is typically about 10% too narrow.", "With spin–orbit coupling a gap in r²SCAN+rVV10 is usually too narrow, so it needn't be nearer the real one than the gap without."], "values": {"formation_energy_eV_per_atom": -1.309, "energy_above_hull_meV_per_atom": 51, "cohesive_energy_eV_per_atom": 3.08, "band_gap_eV": 3.37, "gap_is_direct": false, "least_direct_gap_eV": 3.5, "density_g_per_cm3": 4.43, "volume_Å3_per_atom": 38.64, "magnetic_order": "none", "formation_energy_with_spin_orbit_eV_per_atom": -1.243, "band_gap_with_spin_orbit_eV": 2.88, "least_direct_gap_with_spin_orbit_eV": 2.99, "dimensions_of_bonding": 3, "is_polar": false, "nearest_neighbours_Å": {"Pb–Br": 2.95, "K–Br": 3.24}, "neighbours": {"K": "6 Br at 3.24 to 3.35 Å [KBr₆ trigonal prism]", "Pb1": "6 Br (4 at 3.01 and 2 at 3.05 Å) [PbBr₆ octahedron]", "Pb2": "6 Br (2 at 2.95, 2 at 3.02 and 2 at 3.14 Å) [PbBr₆ octahedron, angles 87 to 97°]", "Br1": "3 Pb (1 at 3.05 and 2 at 3.14 Å) and 1 K at 3.35 Å", "Br2": "2 Pb at 2.95 Å (91° apart) and 1 K at 3.26 Å", "Br3": "2 Pb at 3.01 and 3.02 Å and 2 K at 3.24 and 3.31 Å"}, "lowest_mixture_of_other_formulas": [{"formula": "KPb2Br5", "space_group": "P2_1/c", "share_of_atoms": 0.923, "formation_energy_eV_per_atom": -1.308, "structure_is_from": "the Materials Project"}, {"formula": "KBr", "space_group": "Fm-3m", "share_of_atoms": 0.077, "formation_energy_eV_per_atom": -1.979, "structure_is_from": "the Materials Project"}], "energy_above_that_mixture_meV_per_atom": 51}, "structure": {"cell": {"a": 16.029, "b": 8.781, "c": 7.53, "beta": 108.56}, "sites": [["K", "4i", 0.2636, 0, 0.8378], ["Pb", "2a", 0, 0, 0], ["Pb", "4h", 0, 0.2603, 0.5], ["Br", "4i", 0.1145, 0, 0.4097], ["Br", "4i", 0.3818, 0, 0.557], ["Br", "8j", 0.115, 0.2363, 0.904]], "relaxed_in": "r²SCAN+rVV10", "before_relaxation": {"source": "a calculated one from the Open Quantum Materials Database", "space_group": "C2/m", "cell": {"a": 16.322, "b": 9.049, "c": 7.717, "beta": 108.94}, "sites": [["K", "4i", 0.2681, 0, 0.8427], ["Pb", "2a", 0, 0, 0], ["Pb", "4h", 0, 0.2596, 0.5], ["Br", "4i", 0.1113, 0, 0.4101], ["Br", "4i", 0.3855, 0, 0.5589], ["Br", "8j", 0.1148, 0.2302, 0.9002]]}}, "notes_on_the_results": {"notes": ["Through its 6 Br, each Pb shares edges with 4 Pb. That count leaves out K.", "The relaxed crystal is itself among the listed phases, one from OQMD.", "No moments survive from a start with parallel spins.", "The band gap is indirect, from a point near k = (0, 0.5, 0) to the zone-boundary point k = (1, 0, 0). The least direct gap lies at the zone-boundary point k = (1, 0, 0). Here k is in the reciprocal axes of the conventional cell."], "on_the_method": {"known_error": "On compounds with a large volume per atom in our tests, it missed measured formation enthalpies by 0.06 eV per atom and volumes by 1.7% on average. Its competing phases and elements may have used any of our builds. Put on one zero, their energies agreed within 0.13 meV per atom in nine of ten, but about one magnetic run in fifty ended in another state."}}, "run_times": {"relaxation_and_ground_state": ["The learned potential PET-MAD, first guess at the structure, which DFT may not use (13 atoms): 9 s on 4 vCPUs (AMD EPYC).", "r²SCAN+rVV10 single point, 2 runs (13 atoms): 16 s (16 k-points) and 30 s (24 k-points, spin-polarised) on 4 vCPUs (Intel Xeon).", "r²SCAN+rVV10 relaxation, 2 runs (13 atoms): 6 s (84 k-points, 2 steps) and 8 s (24 k-points, 8 steps) on 16 vCPUs (AMD EPYC).", "r²SCAN+rVV10 single point with band energies, 2 runs (13 atoms, 24 k-points): 6 s (bands at 26 k-points) and 7 s (bands at 66 k-points) on 16 vCPUs (AMD EPYC).", "r²SCAN+rVV10+SOC single point with band energies, 2 runs (13 atoms, 16 k-points): 8 s (bands at 12 k-points) and 32 s (with a search for the band edges over many further k-points) on 16 vCPUs.", "Together these used 22 vCPU-minutes."]}}